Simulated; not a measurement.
{"formula": "Sc4Ta2Sn3C3", "space_group": "C2/c", "property": "Mössbauer parameters", "of": {"nucleus": "119Sn"}, "method": {"name": "r²SCAN", "program": "dft", "known_error": "In our tests its isomer shifts missed 27 measured ones by 0.12 mm/s on average, and its splittings were typically a quarter off, and too large for tin(II)."}, "notes": ["The parameters are for atoms at rest. Velocities are for the γ ray of 23.87 keV. The splitting has the sign of eQVzz, for the excited level's tabulated quadrupole moment Q of −132 mb (Stone, IAEA, INDC(NDS)-0833, 2021). A site's number counts its element's sites in the structure's order.", "The isomer shift is against CaSnO₃ or SnO₂, from the density at the nucleus by a straight line that is fitted to the measured shifts of 27 sites. How well it ranks similar crystals hasn't been tested.", "Spin–orbit coupling is left out, which can move the gradients at and beside Ta and Sn. In our tests it moved some heavy elements' by next to nothing, and Bi's in Bi₂Se₃ by over half."], "structure": {"cell": {"a": 9.942, "b": 5.754, "c": 14.671, "beta": 103.26}, "sites": [["Sc", "8f", 0.1124, 0.0745, 0.0863], ["Sc", "8f", 0.2166, 0.0886, 0.4137], ["Ta", "8f", 0.0617, 0.4129, 0.9242], ["Sn", "4e", 0, 0.8949, 0.25], ["Sn", "8f", 0.1556, 0.4285, 0.2482], ["C", "4c", 0.25, 0.25, 0], ["C", "8f", 0.0784, 0.2642, 0.4999]], "relaxed_in": "r²SCAN", "starting_structure": "a calculated one from the Open Quantum Materials Database"}, "values": {"sites": {"Sn1": {"isomer_shift_mm_per_s": 2.08, "quadrupole_splitting_mm_per_s": 2.52, "Vzz_1e21_V_per_m2": -30.3, "asymmetry": 0.11, "Vzz_axis": "at 39° to its shortest bond (to Sc)"}, "Sn2": {"isomer_shift_mm_per_s": 2.12, "quadrupole_splitting_mm_per_s": 2.57, "Vzz_1e21_V_per_m2": -31.0, "asymmetry": 0.08, "Vzz_axis": "at 39° to its shortest bond (to Sc)"}}, "mean_isomer_shift_mm_per_s": 2.1}, "ground_state": {"method": "r²SCAN", "program": "dft", "energy_above_hull_meV_per_atom": 14, "magnetic_order": "none"}, "notes_on_the_results": {"notes": ["By Löwdin's projections, Sn1's valence shell holds 1.47 s and 2.94 p electrons, of which the p orbital along the axis of Vzz holds 1.26 electrons, and the two across it 0.84 each on average; Sn2's valence shell holds 1.48 s and 2.92 p electrons, of which the p orbital along the axis of Vzz holds 1.26 electrons, and the two across it 0.83 each on average. These counts move charge from anions to cations, so they compare only between sites with like neighbours, and to about 0.03 electron. In our tests such counts followed large changes of a gradient, but not always those of about 10%. In a few test crystals an s electron was worth about +3.6 mm/s of shift, and a p electron −0.4."]}, "run_times": {"this_property": ["r²SCAN single point with electric field gradients, 2 runs (24 atoms): 34 s (243 k-points) and 62 s (484 k-points) on 16 vCPUs (Intel Xeon).", "r²SCAN single point (24 atoms, 243 k-points): 69 s on 16 vCPUs (Intel Xeon).", "Together these used 44 vCPU-minutes."]}}